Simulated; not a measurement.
{"formula": "ZrIrSi2", "space_group": "Cmcm", "property": "optical response and colour of a metal", "method": {"name": "r²SCAN", "program": "dft", "known_error": "In our tests on 21 metals, its reflectance near 633 nm missed the measured one by 4 percentage points in the median, but by 19 to 28 in copper, TiN and AuAl₂, and in an earlier test by 38 in VN."}, "notes": ["The spectrum is that of independent particles, without local fields or spin–orbit coupling. The free electrons' damping isn't calculated, but taken as 0.1 eV. The transitions between bands are smeared by 0.1 eV, and their lifetimes, which would smooth peaks and dips, are left out.", "A reflectance is a flat surface's at normal incidence, and the colour is that of its mirror reflection in daylight. They and ε are means over polarisations. The film is free-standing and has that mean ε, and the sunlight is AM1.5G. The sphere is far smaller than the wavelength, and a value for a range is a mean over photon energy. The dip is the lowest clear local minimum from 390 to 750 nm, and its place is only rough.", "The lowest plasmon is taken as the first energy at which ε₁ rises through zero with an ε₂ under 2, or under 5 if that zero is sharp. The strongest peak of energy loss can lie far higher. Over 8 eV ε₁ often grazes zero, so the plasmon can be many eV wide, and another zero could have counted. Its energy hasn't been tested against measurement."], "values": {"unscreened_plasma_energy_of_free_electrons_eV": 4.23, "least_unscreened_plasma_energy_over_polarisations_eV": 2.98, "polarisation_of_plasmon_and_onset": "along a", "lowest_plasmon_eV": 20.0, "interband_onset_eV": null, "reflectance_percent": {"450 nm": 50, "550 nm": 48, "633 nm": 50, "650 nm": 52}, "permittivity_at_633_nm": {"ε1": 0.52, "ε2": 15}, "dip_in_reflectance": {"wavelength_nm": 570, "reflectance_percent": 47}, "interband_ε2": {"0.5 eV": 73, "0.75 eV": 43, "1 eV": 30, "1.25 eV": 24, "1.5 eV": 25, "2 eV": 15, "3 eV": 14, "5 eV": 11}, "colour_CIELAB": {"L*": 75, "a*": 0, "b*": -1, "C*": 1}, "sunlight_absorbed_by_an_opaque_piece_percent": 42, "daylight_through_a_10_nm_film_percent": 28, "width_of_hyperbolic_range_eV": 0.0, "absorption_of_a_small_sphere_in_water_um2_per_um3": {"400 to 700 nm": 16, "700 to 1350 nm": 5.4}, "mean_interband_ε2_from_800_to_2500_nm": 35}, "structure": {"cell": {"a": 3.676, "b": 17.741, "c": 3.966}, "sites": [["Zr", "4c", 0, 0.0852, 0.25], ["Ir", "4c", 0, 0.3319, 0.25], ["Si", "4c", 0, 0.4637, 0.25], ["Si", "4c", 0, 0.7454, 0.25]], "relaxed_in": "r²SCAN", "starting_structure": "a calculated one from the Alexandria database"}, "ground_state": {"method": "r²SCAN", "program": "dft", "energy_above_hull_meV_per_atom": 72, "magnetic_order": "none"}, "notes_on_the_results": {"notes": ["The free electrons' plasma energy is 4.23 eV (5.1 along a, 3.0 along b and 4.3 along c). The plasmon is given for light polarised along a, where the crystal conducts best. That polarisation's ε₁ first rises through zero at 3.16 eV, but with an ε₂ of 9.5 that is too damped to count as a plasmon. The lowest zero that is sharp, or has little loss, is the plasmon at 20.00 eV.", "For light polarised along a, the ε₂ of the transitions between bands is already over 1 at 0.3 eV, the lowest energy that is looked at, so no onset is given. A clear window, in which it stays under 1 just above the plasmon, is looked for only where the plasmon lies under 5 eV.", "At 633 nm, by axis, ε is −3.6 + 16i along a, 7.6 + 16i along b and −2.5 + 12i along c. Depending on the polarisation, it reflects 55% along a, 45% along b and 50% along c, a contrast of 10 points.", "The absorption of a small sphere of it in water has no strong, clear peak between 0.5 and 5 eV, but rises to 40 μm² per μm³ by 5 eV. The sphere's plasmon needs ε₁ near −3.5 and a small ε₂.", "From 1.00 eV to 3.08 eV, ε₁ is negative for one polarisation and positive for another, and that is the widest of several such stretches. But to count as hyperbolic it has to be larger in size than ε₂ in both, and no such range is 0.05 eV wide. Within that stretch it comes nearest at 1.34 eV, where ε is −5.3 + 26i along a, 8.4 + 22i along b and −11 + 27i along c."]}, "run_times": {"this_property": ["r²SCAN single point with independent-particle optics (8 atoms, 480 k-points, 240-point k-mesh for the optics, 98 bands, k·p interpolation between the k-points): 99 s on 4 vCPUs (Intel Xeon)."]}}